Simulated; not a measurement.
{"formula": "BaMo6O10", "space_group": "Pnma", "property": "effective masses", "method": {"name": "r²SCAN+U without spin–orbit coupling or phonons, as the bare bands' conductivity masses, averaged over each edge's carriers at 300 K", "program": "Our DFT code and BoltzTraP2 26.3.1"}, "notes": ["A carrier's mass is the harmonic mean over directions.", "The distance to the next band is the least at one k-point, among the states within 0.1 eV of the edge.", "A density-of-states mass is that of one band with both spins which would hold as many carriers.", "The moments are held in their order, which a real crystal may have lost at 300 K. Another order, even of nearly the same energy, can halve or double a heavy mass.", "These masses can depend strongly on the U, and with the same U two codes differed by a quarter in one of our tests. Real carriers in such a crystal may hop as small polarons, which are left out.", "Coordinates of k are in the reciprocal axes of the conventional cell.", "The remaining notes are on the crystal's structure and ground state.", "In r²SCAN+U, our DFT code puts Mo₂O₃, of which our lists have no measured sample, 0.2 eV per Mo below a mixture of Mo and MoO₂, with the metal at its fitted energy. VASP, whose U acts on other orbitals, puts it 0.1 eV above. So the energy of a reaction in which trivalent Mo changes its valence is unsure by a few tenths of an eV per Mo, which can bear on the energy above the hull.", "A non-collinear magnetic order, of which none was calculated, may be lower.", "The gap in r²SCAN+U may be too narrow, but a U on Mo or W can also open a gap in a crystal that is really a metal.", "r²SCAN+U can choose the wrong magnetic order, or give one to a crystal that really has none."], "caution": "Some of these results are doubtful; see the notes after them.", "structure": {"cell": {"a": 10.376, "b": 8.844, "c": 9.407}, "sites": [["Ba", "4c", 0.1012, 0.25, 0.0126], ["Mo", "4c", 0.2842, 0.25, 0.6339], ["Mo", "4c", 0.4619, 0.25, 0.116], ["Mo", "8d", 0.0491, 0.0913, 0.6385], ["Mo", "8d", 0.2108, 0.0996, 0.3868], ["O", "4c", 0.285, 0.25, 0.2505], ["O", "4c", 0.4649, 0.25, 0.7363], ["O", "8d", 0.0445, 0.0861, 0.2602], ["O", "8d", 0.1383, 0.5925, 0.0068], ["O", "8d", 0.1231, 0.5731, 0.4948], ["O", "8d", 0.2139, 0.0852, 0.7629]], "relaxed_in": "r²SCAN+U (U = 2.7 eV on Mo)", "starting_structure": "a calculated one from the Open Quantum Materials Database"}, "values": {"electron_mass_mₑ": 4.2, "electron_masses_by_direction_mₑ": {"along b": 2.4, "along a": 5.2, "along c": 10}, "electron_density_of_states_mass_mₑ": 2.6, "effective_density_of_conduction_states_at_300_K_per_cm3": 1e+20, "conduction_bottom_at": "Γ", "distance_to_the_next_conduction_band_of_its_spin_eV": 0.0, "distance_to_the_conduction_bottom_of_the_other_spin_eV": 0.12, "hole_mass_mₑ": 6.1, "hole_masses_by_direction_mₑ": {"along b": 2.5, "along c": 23, "along a": 23}, "hole_density_of_states_mass_mₑ": 7.7, "effective_density_of_valence_states_at_300_K_per_cm3": 5.4e+20, "valence_top_at": "near k = (0, 0, 0.26)", "distance_to_the_next_valence_band_of_its_spin_eV": 0.0, "distance_to_the_valence_top_of_the_other_spin_eV": 0.04}, "ground_state": {"method": "r²SCAN+U", "program": "our DFT code", "energy_above_hull_meV_per_atom": 171, "magnetic_order": "ferrimagnetic", "kind_of_order_is_decided_in_this_method": false}, "notes_on_the_results": {"notes": ["The valence band comes within 0.02 eV of its top at Γ too.", "HSE06 puts the conduction bottom in the other spin, so the electrons' masses may differ from these.", "The remaining notes are on the crystal's structure and ground state.", "The lowest calculated mixture of competing phases rests on the fitted energy of Mo, with which that metal's compounds are usually off by 0.1 eV for each of its atoms, and seldom by over 0.3. Alloys and other metal-rich compounds of Mo are left out in r²SCAN+U, and one of them might lower the mixture.", "The magnetic order is undecided, since the lowest states are too close to rank with confidence.", "A U works against bonds between atoms of Mo or W, and favours moments in their place: in our tests with r²SCAN, it removed the pairs of MoO₂'s measured structure, and took the real La₂Mo₂O₇ from 9 to 67 meV per atom above the hull. This crystal has such bonds, so its energy above the hull is probably too high. Here such atoms have moments and lie near enough to bond, so those moments, the structure and any gap may be false."], "on_the_method": {"known_error": "We have no test on magnets or on bands as narrow as its electrons' and holes', whose masses depend strongly on the functional and the U, and whose real carriers often hop as small polarons."}}, "run_times": {"this_property": ["Our DFT code, r²SCAN+U single point with band energies, 9 runs (68 atoms, 54 k-points, spin-polarised): from 54 s (bands at 1 k-point) to 6.7 min (bands at 160 k-points) on 16 vCPUs (AMD EPYC), summing to 40 min.", "BoltzTraP2, band interpolation and Boltzmann transport (68 atoms, 30 bands, 366 irreducible k-points): 5 s on 4 vCPUs (Intel Xeon).", "Together these used 11 vCPU-hours."]}}